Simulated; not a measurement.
{"material": "Ti₃AlC₂ on H-terminated diamond(001)", "family": "contacts to diamond", "design": {"semiconductor": "diamond", "face": "(001)", "contact": "Ti3AlC2", "termination": "H"}, "name": "Ti₃AlC₂ on H-terminated diamond(001)", "semiconductor": "diamond", "semiconductor_face": "(001)", "contact": "Ti3AlC2", "contact_structure": "MAX phase", "contact_space_group": "P6_3/mmc", "spin": "none, so any magnetic order is left out", "terminating_element": "H", "segregated_element": null, "method": "Periodic cells of alternating semiconductor and contact, each with two interfaces and its own orientation of the contact, which takes the strain. The learned potential PET-MAD chose each cell's endings and arrangement. Our DFT code then relaxed all but the semiconductor's middle in r²SCAN (PAW, 480 eV). The shape in which the cell was searched couldn't hold the diamond's dimers in straight rows, so after its relaxation it was doubled, its dimers were aligned, and the potential and then r²SCAN relaxed it again, on the same k-points. A barrier joins r²SCAN's Fermi level to the bulk's HSE06 band edges through the electrostatic potential in that middle, with spin–orbit coupling in the valence edge. It and the interface energy are means of the cell's two interfaces. The interface energy is against the bulk semiconductor and the strained contact, whose strain energy is the learned potential's, at the chemical potentials given, which are in the middle of any range that is left free, and against the pure element for any added atoms. That with no reservoir has each cell at the potentials that favour it least, of those that the two crystals allow. A relaxation has settled once its forces are under 0.12 eV/Å and the next step promises under 0.03 eV, or once they are under 0.35 eV/Å and two steps have gained under 0.03 eV.", "check_against_measurements": {"summary": "This method failed its comparison with measurements on such contacts. Against published hole barriers of 38 contacts on bare or terminated diamond, it was 0.62 eV off (root mean square), and 0.31 eV too high on average. The difference between two contacts or terminations was 0.66 eV off, which ties with the 0.67 eV of predicting none. Compounds and interface energies are unchecked. That comparison came before terminated faces were made to keep their order, and a rerun of most of those cases was no better. The calculated gap is 5.30 eV, against a measured 5.47 (as quoted by Baumann and Nemanich, Journal of Applied Physics 83, 2072, 1998). So these values are this method's, and aren't known to be a real contact's.", "properties": {}}, "notes": ["with one cell, the barrier is that of the arrangement found, and another search could give a different one", "every interface is clean and at 0 K; the search lets the outer 3 to 4 Å of each crystal mix, which for a reactive metal can take up most or all of the contact, as that may be only 11 Å thick", "the search is short and can miss the lowest arrangement, and the barriers have no image lowering or band bending", "the k-mesh is shifted to leave out the zone's centre, so states at a band's very edge aren't sampled; a negative barrier means that the Fermi level lies in the band, and its size is rough", "VASP supplied the band edges' small steps from the k-mesh to the true extrema, and the spin–orbit shift", "each face has one terminating atom for each of its outer atoms, and the search favoured arrangements that keep that layer on it under the contact"], "caution": "Some of these results are doubtful; see the notes after them.", "electron_barrier_eV": 5.01, "hole_barrier_eV": 0.29, "hse06_band_gap_eV": 5.3, "interface_energy_J_per_m2": 0.44, "interface_energy_with_no_reservoir_J_per_m2": 3.37, "values_are": "means over the cells", "cells_without_a_result": 0, "barrier_standard_error_eV": 0.14, "barrier_standard_error_is": "from the 0.14 eV by which such a contact's cells usually scatter", "chemical_potentials_against_the_elements_eV": {"C": 0.0, "Ti": -0.93, "Al": -2.79}, "cells": [{"contact_face": "(0001)", "contact_strains_percent": [-1.6, -5.3], "area_angstrom2": 76.1, "formula": "C276H24Al20Ti90", "electron_barrier_eV": 5.01, "hole_barrier_eV": 0.29, "interface_energy_J_per_m2": 0.44, "rough_electron_barriers_at_the_semiconductors_upper_and_lower_faces_from_the_field_in_its_middle_eV": [4.92, 5.1], "k_mesh": [6, 2, 1], "largest_force_eV_per_angstrom": 0.35, "relaxation_settled": false, "thickest_mixed_layer_angstrom": 0.0, "contact_atoms": 170, "contact_atoms_over_3.6_angstrom_from_the_semiconductors": 170, "structure_from_the_learned_potential": {"lattice_angstrom": [[-5.035, 0.0, 0.0], [-5.035, -15.106, 0.0], [2.031, -1.232, 46.782]], "species": ["Ti", "Ti", "Ti", "Ti", "Ti", "C", "C", "C", "C", "C", "Ti", "Ti", "Ti", "Ti", "Ti", "H", "H", "H", "H", "H", "H", "C", "C", "C", "C", "C", "C", "C", "C", "C", "C", "C", "C", "C", "C", "C", "C", "C", "C", "C", "C", "C", "C", "C", "C", "C", "C", "C", "C", "C", "C", "C", "C", "C", "C", "C", "C", "C", "C", "C", "C", "C", "C", "C", "C", "C", "C", "C", "C", "C", "C", "C", "C", "C", "C", "C", "C", "C", "C", "C", "C", "C", "C", "C", "C", "C", "C", "C", "C", "C", "C", "C", "C", "C", "C", "C", "C", "C", "C", "C", "C", "C", "C", "C", "C", "C", "C", "C", "C", "C", "C", "C", "C", "C", "C", "C", "C", "C", "C", "C", "C", "C", "C", "C", "C", "C", "C", "C", "C", "H", "H", "H", "H", "H", "H", "Ti", "Ti", "Ti", "Ti", "Ti", "C", "C", "C", "C", "C", "Ti", "Ti", "Ti", "Ti", "Ti", "C", "C", "C", "C", "C", "Ti", "Ti", "Ti", "Ti", "Ti", "Al", "Al", "Al", "Al", "Al", "Ti", "Ti", "Ti", "Ti", "Ti", "C", "C", "C", "C", "C", "Ti", "Ti", "Ti", "Ti", "Ti", "C", "C", "C", "C", "C", "Ti", "Ti", "Ti", "Ti", "Ti", "Al", "Al", "Al", "Al", "Al", "Ti", "Ti", "Ti", "Ti", "Ti", "C", "C", "C", "C", "C", "Ti", "Ti", "Ti", "Ti", "Ti", "C", "C", "C", "C", "C", "Ti", "Ti", "Ti", "Ti", "Ti", "H", "H", "H", "H", "H", "H", "C", "C", "C", "C", "C", "C", "C", "C", "C", "C", "C", "C", "C", "C", "C", "C", "C", "C", "C", "C", "C", "C", "C", "C", "C", "C", "C", "C", "C", "C", "C", "C", "C", "C", "C", "C", "C", "C", "C", "C", "C", "C", "C", "C", "C", "C", "C", "C", "C", "C", "C", "C", "C", "C", "C", "C", "C", "C", "C", "C", "C", "C", "C", "C", "C", "C", "C", "C", "C", "C", "C", "C", "C", "C", "C", "C", "C", "C", "C", "C", "C", "C", "C", "C", "C", "C", "C", "C", "C", "C", "C", "C", "C", "C", "C", "C", "C", "C", "C", "C", "C", "C", "C", "C", "C", "C", "C", "C", "H", "H", "H", "H", "H", "H", "Ti", "Ti", "Ti", "Ti", "Ti", "C", "C", "C", "C", "C", "Ti", "Ti", "Ti", "Ti", "Ti", "C", "C", "C", "C", "C", "Ti", "Ti", "Ti", "Ti", "Ti", "Al", "Al", "Al", "Al", "Al", "Ti", "Ti", "Ti", "Ti", "Ti", "C", "C", "C", "C", "C", "Ti", "Ti", "Ti", "Ti", "Ti", "C", "C", "C", "C", "C", "Ti", "Ti", "Ti", "Ti", "Ti", "Al", "Al", "Al", "Al", "Al", "Ti", "Ti", "Ti", "Ti", "Ti", "C", "C", "C", "C", "C"], "cartesian_positions_angstrom": [[-2.911, -5.036, -14.347], [-5.428, -3.525, -14.35], [-5.428, -6.546, -14.35], [-0.394, -0.502, -14.35], [-2.911, -2.016, -14.351], [-4.596, -5.036, -13.011], [-4.595, -2.014, -13.018], [-7.112, -6.546, -13.016], [-2.078, -0.506, -13.017], [-2.077, -3.527, -13.015], [-3.769, -3.521, -11.907], [-3.769, -6.55, -11.907], [-1.25, -2.015, -11.918], [-3.768, -0.504, -11.918], [-6.286, -5.035, -11.913], [-2.541, -5.038, -8.052], [-2.533, -2.524, -8.045], [0.009, 0.016, -8.046], [-2.524, 0.01, -8.049], [-5.012, -2.52, -8.045], [-5.017, -5.037, -8.059], [-2.972, -5.035, -7.05], [-2.965, 0.004, -7.044], [-4.581, -2.518, -7.04], [-2.965, -2.518, -7.041], [-4.588, -5.035, -7.055], [-4.586, 0.008, -7.044], [-2.611, -6.292, -6.24], [-4.938, -6.296, -6.241], [-2.612, -3.779, -6.234], [-4.94, -3.779, -6.235], [-2.608, -1.256, -6.238], [-4.939, -1.255, -6.24], [-3.774, -6.289, -5.256], [-3.776, -3.778, -5.252], [-3.775, -1.259, -5.253], [-1.255, -1.26, -5.42], [-6.293, -6.299, -5.425], [-1.258, -3.776, -5.419], [-3.777, -5.035, -4.408], [-3.777, -2.522, -4.402], [-3.776, -7.546, -4.405], [-1.258, -2.515, -4.496], [-3.775, 0.004, -4.409], [-6.294, -5.039, -4.497], [-5.036, -5.036, -3.561], [-5.036, -2.518, -3.561], [-2.518, -5.036, -3.561], [-2.518, -2.518, -3.561], [-2.518, 0.0, -3.561], [0.0, 0.0, -3.561], [-5.036, -3.777, -2.67], [-5.036, -1.259, -2.67], [-2.518, -3.777, -2.67], [-2.518, -1.259, -2.67], [-5.036, -6.294, -2.67], [-2.518, -6.294, -2.67], [-3.777, -6.294, -1.78], [-3.777, -3.777, -1.78], [-6.294, -6.294, -1.78], [-6.294, -3.777, -1.78], [-1.259, -1.259, -1.78], [-3.777, -1.259, -1.78], [-3.777, -5.036, -0.89], [-3.777, -2.518, -0.89], [-6.294, -5.036, -0.89], [-1.259, -2.518, -0.89], [-1.259, 0.0, -0.89], [-3.777, 0.0, -0.89], [-2.518, -7.553, 0.0], [-2.518, -5.036, 0.0], [-5.036, -7.553, 0.0], [-5.036, -5.036, 0.0], [-5.036, -2.518, 0.0], [-2.518, -2.518, 0.0], [-2.518, -6.294, 0.89], [-2.518, -3.777, 0.89], [-5.036, -6.294, 0.89], [-5.036, -3.777, 0.89], [-5.036, -1.259, 0.89], [-2.518, -1.259, 0.89], [-3.777, -1.259, 1.78], [-6.294, -6.294, 1.78], [-1.259, -1.259, 1.78], [-3.777, -6.294, 1.78], [-3.777, -3.777, 1.78], [-1.259, -3.777, 1.78], [-6.294, -7.553, 2.67], [-6.294, -5.036, 2.67], [-3.777, -7.553, 2.67], [-3.777, -5.036, 2.67], [-3.777, -2.518, 2.67], [-1.259, -2.518, 2.67], [-2.518, -2.518, 3.561], [-5.036, -7.553, 3.561], [-5.036, -2.518, 3.561], [-2.518, -7.553, 3.561], [-2.518, -5.036, 3.561], [-5.036, -5.036, 3.561], [-5.047, -3.778, 4.448], [-2.508, -3.777, 4.446], [-5.041, -6.294, 4.449], [-2.508, -6.294, 4.445], [-2.512, -1.258, 4.45], [-5.046, -1.257, 4.449], [-3.773, -6.295, 5.29], [-3.776, -3.777, 5.287], [-1.261, -1.257, 5.388], [-6.296, -3.775, 5.389], [-3.78, -1.259, 5.289], [-6.294, -6.294, 5.391], [-3.775, -5.035, 6.139], [-1.262, 0.0, 6.316], [-1.262, -2.514, 6.31], [-3.778, -2.517, 6.138], [-6.293, -5.032, 6.319], [-6.294, -7.557, 6.319], [-2.61, -5.037, 7.127], [-2.61, -7.554, 7.13], [-4.942, -5.033, 7.132], [-2.609, -2.512, 7.126], [-4.95, -2.516, 7.128], [-4.943, -7.552, 7.131], [-4.589, -3.774, 7.929], [-2.975, -6.294, 7.924], [-2.976, -1.252, 7.918], [0.446, -1.264, 7.929], [-4.584, -6.294, 7.926], [-2.976, -3.772, 7.918], [-2.496, -6.292, 8.937], [-5.064, -1.228, 8.948], [-2.499, -3.801, 8.936], [-5.049, -3.736, 8.96], [-2.522, -1.283, 8.951], [-5.034, -6.292, 8.966], [-2.526, -0.223, 11.018], [-5.07, -4.757, 11.018], [-2.52, -3.254, 11.039], [-5.07, -1.73, 11.046], [-2.522, -6.266, 11.058], [-4.228, -6.267, 12.116], [-1.713, -1.734, 12.136], [-4.225, -3.25, 12.113], [-1.704, -4.755, 12.146], [-4.22, -0.227, 12.126], [-3.397, -4.755, 13.441], [-0.878, -0.224, 13.447], [-5.909, -3.246, 13.448], [-3.395, -1.735, 13.443], [-5.908, -6.266, 13.45], [-5.076, -4.755, 14.768], [-2.559, -3.245, 14.766], [-5.077, -1.735, 14.768], [-2.56, -0.224, 14.766], [-2.56, -6.266, 14.767], [-1.733, -4.755, 15.881], [-4.249, -3.244, 15.881], [-1.733, -1.734, 15.88], [-4.25, -0.223, 15.881], [-4.249, -6.265, 15.881], [-5.941, -6.267, 18.192], [-3.423, -4.756, 18.192], [-5.941, -3.246, 18.192], [-3.423, -1.735, 18.192], [-0.906, -0.224, 18.192], [-1.735, -4.762, 20.502], [-4.252, -3.252, 20.502], [-1.735, -1.741, 20.502], [-4.252, -0.23, 20.502], [-4.252, -6.273, 20.502], [-5.081, -4.763, 21.619], [-2.563, -3.252, 21.619], [-5.081, -1.741, 21.619], [-2.563, -0.231, 21.619], [-2.563, -6.273, 21.619], [-5.914, -6.271, 22.94], [-3.397, -4.76, 22.94], [-5.914, -3.249, 22.94], [-3.397, -1.739, 22.94], [-0.879, -0.228, 22.94], [-1.712, -4.761, 24.259], [-4.23, -3.251, 24.259], [-1.712, -1.74, 24.259], [-4.23, -0.229, 24.259], [-4.23, -6.272, 24.259], [-5.057, -4.761, 25.378], [-2.54, -3.25, 25.378], [-5.058, -1.74, 25.378], [-2.54, -0.229, 25.378], [-2.54, -6.272, 25.378], [-5.887, -6.269, 27.689], [-3.369, -4.758, 27.689], [-5.887, -3.247, 27.689], [-3.369, -1.736, 27.69], [-0.852, -0.226, 27.69], [-5.061, -4.759, 29.999], [-2.543, -3.248, 29.999], [-5.061, -1.737, 29.999], [-2.543, -0.226, 30.001], [-2.543, -6.269, 29.999], [-1.714, -4.76, 31.117], [-4.231, -3.249, 31.116], [-1.714, -1.738, 31.117], [-4.232, -0.227, 31.119], [-4.231, -6.27, 31.116], [-5.43, -12.589, -14.344], [-7.945, -11.079, -14.348], [-7.946, -14.099, -14.348], [-2.911, -8.056, -14.352], [-5.429, -9.569, -14.351], [-7.113, -12.589, -13.005], [-7.113, -9.566, -13.018], [-9.631, -14.099, -13.012], [-4.596, -8.059, -13.019], [-4.595, -11.08, -13.012], [-6.287, -11.071, -11.901], [-6.287, -14.106, -11.901], [-3.768, -9.566, -11.919], [-6.286, -8.056, -11.919], [-8.803, -12.588, -11.912], [-5.022, -12.581, -8.042], [-5.026, -10.08, -8.057], [-2.533, -7.551, -8.057], [-5.006, -7.555, -8.053], [-7.56, -10.078, -8.056], [-7.561, -12.582, -8.044], [-4.587, -12.583, -7.042], [-4.579, -7.557, -7.046], [-8.0, -10.072, -7.051], [-4.585, -10.073, -7.055], [-7.997, -12.586, -7.045], [-7.998, -7.554, -7.053], [-4.941, -13.842, -6.232], [-7.646, -13.843, -6.234], [-4.942, -11.324, -6.233], [-7.645, -11.327, -6.234], [-4.941, -8.815, -6.243], [-7.641, -8.813, -6.242], [-6.294, -13.85, -5.426], [-6.293, -11.326, -5.424], [-6.29, -8.809, -5.42], [-3.773, -8.809, -5.258], [-8.811, -13.843, -5.254], [-3.776, -11.331, -5.255], [-6.295, -12.588, -4.501], [-6.295, -10.07, -4.496], [-6.295, -15.104, -4.496], [-3.776, -10.07, -4.409], [-6.294, -7.555, -4.496], [-8.812, -12.587, -4.403], [-7.553, -12.589, -3.561], [-7.553, -10.071, -3.561], [-5.035, -12.589, -3.561], [-5.035, -10.071, -3.561], [-5.035, -7.553, -3.561], [-2.518, -7.553, -3.561], [-7.553, -11.33, -2.67], [-7.553, -8.812, -2.67], [-5.035, -11.33, -2.67], [-5.035, -8.812, -2.67], [-7.553, -13.848, -2.67], [-5.035, -13.848, -2.67], [-6.294, -13.848, -1.78], [-6.294, -11.33, -1.78], [-8.812, -13.848, -1.78], [-8.812, -11.33, -1.78], [-3.777, -8.812, -1.78], [-6.294, -8.812, -1.78], [-6.294, -12.589, -0.89], [-6.294, -10.071, -0.89], [-8.812, -12.589, -0.89], [-3.777, -10.071, -0.89], [-3.777, -7.553, -0.89], [-6.294, -7.553, -0.89], [-5.035, -15.106, 0.0], [-5.035, -12.589, 0.0], [-7.553, -15.106, 0.0], [-7.553, -12.589, 0.0], [-7.553, -10.071, 0.0], [-5.035, -10.071, 0.0], [-5.035, -13.848, 0.89], [-5.035, -11.33, 0.89], [-7.553, -13.848, 0.89], [-7.553, -11.33, 0.89], [-7.553, -8.812, 0.89], [-5.035, -8.812, 0.89], [-6.294, -8.812, 1.78], [-8.812, -13.848, 1.78], [-3.777, -8.812, 1.78], [-6.294, -13.848, 1.78], [-6.294, -11.33, 1.78], [-3.777, -11.33, 1.78], [-8.812, -15.106, 2.67], [-8.812, -12.589, 2.67], [-6.294, -15.106, 2.67], [-6.294, -12.589, 2.67], [-6.294, -10.071, 2.67], [-3.777, -10.071, 2.67], [-5.035, -10.071, 3.561], [-7.553, -15.106, 3.561], [-7.553, -10.071, 3.561], [-5.035, -15.106, 3.561], [-5.035, -12.589, 3.561], [-7.553, -12.589, 3.561], [-7.546, -11.331, 4.449], [-5.044, -11.332, 4.449], [-7.542, -13.848, 4.448], [-5.045, -13.848, 4.447], [-5.046, -8.811, 4.448], [-7.544, -8.812, 4.446], [-6.293, -13.847, 5.39], [-6.295, -11.331, 5.388], [-3.776, -8.811, 5.288], [-8.813, -11.329, 5.289], [-6.296, -8.814, 5.388], [-8.812, -13.846, 5.285], [-6.295, -12.588, 6.316], [-3.775, -7.553, 6.141], [-3.774, -10.07, 6.139], [-6.297, -10.074, 6.31], [-8.814, -12.594, 6.136], [-8.817, -15.098, 6.136], [-4.946, -12.59, 7.129], [-4.949, -15.106, 7.13], [-7.645, -12.591, 7.128], [-4.948, -10.07, 7.125], [-7.642, -10.078, 7.129], [-7.648, -15.097, 7.128], [-8.004, -11.335, 7.928], [-4.581, -13.848, 7.923], [-4.586, -8.812, 7.925], [-2.972, -8.819, 7.924], [-8.006, -13.843, 7.927], [-4.583, -11.324, 7.922], [-5.058, -13.846, 8.938], [-7.532, -8.787, 8.941], [-5.058, -11.361, 8.941], [-7.549, -11.296, 8.96], [-5.046, -8.845, 8.958], [-7.554, -13.84, 8.965], [-5.07, -7.775, 11.016], [-7.561, -12.308, 11.021], [-5.071, -10.801, 11.042], [-7.556, -9.276, 11.043], [-5.065, -13.819, 11.065], [-6.751, -13.82, 12.137], [-4.226, -9.284, 12.113], [-6.748, -10.8, 12.137], [-4.221, -12.305, 12.124], [-6.738, -7.777, 12.147], [-5.913, -12.307, 13.447], [-3.398, -7.776, 13.442], [-8.431, -10.797, 13.443], [-5.909, -9.286, 13.448], [-8.43, -13.819, 13.446], [-7.596, -12.308, 14.766], [-5.077, -10.798, 14.768], [-7.595, -9.287, 14.766], [-5.076, -7.777, 14.768], [-5.078, -13.819, 14.768], [-4.25, -12.308, 15.881], [-6.768, -10.797, 15.88], [-4.249, -9.286, 15.881], [-6.768, -7.776, 15.881], [-6.769, -13.819, 15.88], [-8.459, -13.82, 18.192], [-5.942, -12.31, 18.192], [-8.459, -10.799, 18.192], [-5.941, -9.288, 18.192], [-3.423, -7.778, 18.192], [-4.252, -12.316, 20.502], [-6.77, -10.805, 20.502], [-4.252, -9.294, 20.502], [-6.77, -7.784, 20.502], [-6.77, -13.826, 20.502], [-7.598, -12.316, 21.619], [-5.081, -10.805, 21.619], [-7.598, -9.295, 21.619], [-5.081, -7.784, 21.619], [-5.081, -13.826, 21.619], [-8.432, -13.824, 22.94], [-5.914, -12.313, 22.94], [-8.432, -10.803, 22.94], [-5.914, -9.292, 22.94], [-3.397, -7.781, 22.94], [-4.23, -12.315, 24.259], [-6.748, -10.804, 24.259], [-4.23, -9.293, 24.259], [-6.748, -7.783, 24.259], [-6.748, -13.825, 24.259], [-7.575, -12.314, 25.378], [-5.058, -10.804, 25.378], [-7.575, -9.293, 25.378], [-5.057, -7.782, 25.378], [-5.058, -13.825, 25.378], [-8.405, -13.822, 27.69], [-5.887, -12.312, 27.69], [-8.404, -10.801, 27.689], [-5.887, -9.29, 27.689], [-3.369, -7.779, 27.689], [-7.579, -12.313, 30.0], [-5.061, -10.802, 29.999], [-7.578, -9.291, 29.998], [-5.061, -7.78, 29.999], [-5.061, -13.822, 30.001], [-4.232, -12.313, 31.119], [-6.749, -10.803, 31.116], [-4.231, -9.291, 31.115], [-6.749, -7.78, 31.117], [-6.75, -13.823, 31.119]]}, "structure_relaxed_in_r2scan": {"lattice_angstrom": [[-5.035, 0.0, 0.0], [-5.035, -15.106, 0.0], [1.985, -1.333, 47.894]], "species": ["Ti", "Ti", "Ti", "Ti", "Ti", "C", "C", "C", "C", "C", "Ti", "Ti", "Ti", "Ti", "Ti", "H", "H", "H", "H", "H", "H", "C", "C", "C", "C", "C", "C", "C", "C", "C", "C", "C", "C", "C", "C", "C", "C", "C", "C", "C", "C", "C", "C", "C", "C", "C", "C", "C", "C", "C", "C", "C", "C", "C", "C", "C", "C", "C", "C", "C", "C", "C", "C", "C", "C", "C", "C", "C", "C", "C", "C", "C", "C", "C", "C", "C", "C", "C", "C", "C", "C", "C", "C", "C", "C", "C", "C", "C", "C", "C", "C", "C", "C", "C", "C", "C", "C", "C", "C", "C", "C", "C", "C", "C", "C", "C", "C", "C", "C", "C", "C", "C", "C", "C", "C", "C", "C", "C", "C", "C", "C", "C", "C", "C", "C", "C", "C", "C", "C", "H", "H", "H", "H", "H", "H", "Ti", "Ti", "Ti", "Ti", "Ti", "C", "C", "C", "C", "C", "Ti", "Ti", "Ti", "Ti", "Ti", "C", "C", "C", "C", "C", "Ti", "Ti", "Ti", "Ti", "Ti", "Al", "Al", "Al", "Al", "Al", "Ti", "Ti", "Ti", "Ti", "Ti", "C", "C", "C", "C", "C", "Ti", "Ti", "Ti", "Ti", "Ti", "C", "C", "C", "C", "C", "Ti", "Ti", "Ti", "Ti", "Ti", "Al", "Al", "Al", "Al", "Al", "Ti", "Ti", "Ti", "Ti", "Ti", "C", "C", "C", "C", "C", "Ti", "Ti", "Ti", "Ti", "Ti", "C", "C", "C", "C", "C", "Ti", "Ti", "Ti", "Ti", "Ti", "H", "H", "H", "H", "H", "H", "C", "C", "C", "C", "C", "C", "C", "C", "C", "C", "C", "C", "C", "C", "C", "C", "C", "C", "C", "C", "C", "C", "C", "C", "C", "C", "C", "C", "C", "C", "C", "C", "C", "C", "C", "C", "C", "C", "C", "C", "C", "C", "C", "C", "C", "C", "C", "C", "C", "C", "C", "C", "C", "C", "C", "C", "C", "C", "C", "C", "C", "C", "C", "C", "C", "C", "C", "C", "C", "C", "C", "C", "C", "C", "C", "C", "C", "C", "C", "C", "C", "C", "C", "C", "C", "C", "C", "C", "C", "C", "C", "C", "C", "C", "C", "C", "C", "C", "C", "C", "C", "C", "C", "C", "C", "C", "C", "C", "H", "H", "H", "H", "H", "H", "Ti", "Ti", "Ti", "Ti", "Ti", "C", "C", "C", "C", "C", "Ti", "Ti", "Ti", "Ti", "Ti", "C", "C", "C", "C", "C", "Ti", "Ti", "Ti", "Ti", "Ti", "Al", "Al", "Al", "Al", "Al", "Ti", "Ti", "Ti", "Ti", "Ti", "C", "C", "C", "C", "C", "Ti", "Ti", "Ti", "Ti", "Ti", "C", "C", "C", "C", "C", "Ti", "Ti", "Ti", "Ti", "Ti", "Al", "Al", "Al", "Al", "Al", "Ti", "Ti", "Ti", "Ti", "Ti", "C", "C", "C", "C", "C"], "cartesian_positions_angstrom": [[-2.912, -4.937, -14.259], [-5.43, -3.425, -14.258], [-5.43, -6.447, -14.257], [-0.395, -0.404, -14.259], [-2.912, -1.915, -14.259], [-4.594, -4.938, -12.928], [-4.594, -1.916, -12.928], [-7.111, -6.448, -12.928], [-2.078, -0.405, -12.93], [-2.076, -3.426, -12.93], [-3.76, -3.43, -11.857], [-3.759, -6.448, -11.851], [-1.245, -1.915, -11.85], [-3.762, -0.406, -11.852], [-6.28, -4.937, -11.85], [-2.547, -5.036, -8.06], [-2.544, -2.513, -8.062], [0.026, -0.003, -8.073], [-2.538, -0.001, -8.059], [-5.014, -2.516, -8.069], [-5.02, -5.033, -8.06], [-2.969, -5.035, -7.051], [-2.965, 0.0, -7.055], [-4.591, -2.518, -7.06], [-2.969, -2.514, -7.054], [-4.591, -5.032, -7.054], [-4.588, -0.002, -7.063], [-2.607, -6.297, -6.245], [-4.946, -6.293, -6.246], [-2.609, -3.774, -6.243], [-4.948, -3.773, -6.245], [-2.606, -1.256, -6.244], [-4.948, -1.259, -6.248], [-3.777, -6.296, -5.255], [-3.778, -3.776, -5.254], [-3.778, -1.261, -5.258], [-1.259, -1.26, -5.432], [-6.294, -6.296, -5.432], [-1.261, -3.776, -5.432], [-3.777, -5.037, -4.405], [-3.777, -2.516, -4.405], [-3.776, -7.555, -4.405], [-1.259, -2.518, -4.501], [-3.777, -0.001, -4.406], [-6.294, -5.036, -4.504], [-5.036, -5.036, -3.561], [-5.036, -2.518, -3.561], [-2.518, -5.036, -3.561], [-2.518, -2.518, -3.561], [-2.518, 0.0, -3.561], [0.0, 0.0, -3.561], [-5.036, -3.777, -2.67], [-5.036, -1.259, -2.67], [-2.518, -3.777, -2.67], [-2.518, -1.259, -2.67], [-5.036, -6.294, -2.67], [-2.518, -6.294, -2.67], [-3.777, -6.294, -1.78], [-3.777, -3.777, -1.78], [-6.294, -6.294, -1.78], [-6.294, -3.777, -1.78], [-1.259, -1.259, -1.78], [-3.777, -1.259, -1.78], [-3.777, -5.036, -0.89], [-3.777, -2.518, -0.89], [-6.294, -5.036, -0.89], [-1.259, -2.518, -0.89], [-1.259, 0.0, -0.89], [-3.777, 0.0, -0.89], [-2.518, -7.553, 0.0], [-2.518, -5.036, 0.0], [-5.036, -7.553, 0.0], [-5.036, -5.036, 0.0], [-5.036, -2.518, 0.0], [-2.518, -2.518, 0.0], [-2.518, -6.294, 0.89], [-2.518, -3.777, 0.89], [-5.036, -6.294, 0.89], [-5.036, -3.777, 0.89], [-5.036, -1.259, 0.89], [-2.518, -1.259, 0.89], [-3.777, -1.259, 1.78], [-6.294, -6.294, 1.78], [-1.259, -1.259, 1.78], [-3.777, -6.294, 1.78], [-3.777, -3.777, 1.78], [-1.259, -3.777, 1.78], [-6.294, -7.553, 2.67], [-6.294, -5.036, 2.67], [-3.777, -7.553, 2.67], [-3.777, -5.036, 2.67], [-3.777, -2.518, 2.67], [-1.259, -2.518, 2.67], [-2.518, -2.518, 3.561], [-5.036, -7.553, 3.561], [-5.036, -2.518, 3.561], [-2.518, -7.553, 3.561], [-2.518, -5.036, 3.561], [-5.036, -5.036, 3.561], [-5.046, -3.778, 4.451], [-2.507, -3.776, 4.451], [-5.046, -6.294, 4.451], [-2.507, -6.294, 4.45], [-2.505, -1.258, 4.451], [-5.046, -1.26, 4.45], [-3.777, -6.295, 5.292], [-3.776, -3.778, 5.294], [-1.258, -1.257, 5.396], [-6.294, -3.776, 5.396], [-3.776, -1.258, 5.291], [-6.294, -6.294, 5.396], [-3.777, -5.037, 6.147], [-1.257, 0.002, 6.325], [-1.257, -2.517, 6.324], [-3.776, -2.517, 6.146], [-6.294, -5.036, 6.324], [-6.295, -7.554, 6.324], [-2.608, -5.034, 7.138], [-2.608, -7.554, 7.138], [-4.946, -5.037, 7.137], [-2.606, -2.518, 7.134], [-4.944, -2.517, 7.136], [-4.946, -7.553, 7.136], [-4.588, -3.777, 7.943], [-2.968, -6.294, 7.947], [-2.965, -1.259, 7.942], [0.45, -1.26, 7.947], [-4.588, -6.295, 7.945], [-2.967, -3.774, 7.945], [-2.551, -6.294, 8.961], [-5.005, -1.262, 8.958], [-2.546, -3.773, 8.956], [-5.014, -3.776, 8.951], [-2.538, -1.26, 8.95], [-5.019, -6.294, 8.951], [-2.605, -0.216, 12.287], [-5.13, -4.759, 12.281], [-2.606, -3.24, 12.267], [-5.142, -1.731, 12.27], [-2.61, -6.269, 12.252], [-4.291, -6.266, 13.364], [-1.779, -1.734, 13.37], [-4.295, -3.242, 13.357], [-1.778, -4.756, 13.359], [-4.298, -0.222, 13.362], [-3.458, -4.758, 14.683], [-0.941, -0.225, 14.69], [-5.976, -3.248, 14.687], [-3.461, -1.735, 14.687], [-5.977, -6.268, 14.685], [-5.143, -4.759, 15.996], [-2.625, -3.248, 15.996], [-5.144, -1.738, 15.999], [-2.626, -0.227, 16.002], [-2.625, -6.269, 15.994], [-1.795, -4.759, 17.1], [-4.311, -3.249, 17.1], [-1.795, -1.738, 17.103], [-4.314, -0.228, 17.104], [-4.311, -6.269, 17.099], [-6.019, -6.266, 19.428], [-3.501, -4.755, 19.429], [-6.02, -3.246, 19.429], [-3.502, -1.735, 19.429], [-0.985, -0.224, 19.431], [-1.788, -4.758, 21.75], [-4.306, -3.247, 21.75], [-1.788, -1.737, 21.75], [-4.306, -0.226, 21.75], [-4.306, -6.268, 21.75], [-5.136, -4.758, 22.856], [-2.618, -3.248, 22.857], [-5.136, -1.737, 22.857], [-2.618, -0.226, 22.857], [-2.618, -6.269, 22.857], [-5.97, -6.268, 24.163], [-3.452, -4.758, 24.163], [-5.97, -3.247, 24.163], [-3.452, -1.737, 24.163], [-0.935, -0.226, 24.163], [-1.769, -4.757, 25.469], [-4.287, -3.247, 25.469], [-1.769, -1.736, 25.469], [-4.287, -0.225, 25.469], [-4.287, -6.268, 25.469], [-5.117, -4.758, 26.576], [-2.599, -3.247, 26.576], [-5.117, -1.737, 26.575], [-2.599, -0.226, 26.576], [-2.599, -6.268, 26.576], [-5.921, -6.272, 28.898], [-3.403, -4.762, 28.898], [-5.921, -3.252, 28.898], [-3.403, -1.741, 28.897], [-0.885, -0.23, 28.897], [-5.11, -4.759, 31.227], [-2.593, -3.249, 31.227], [-5.11, -1.738, 31.226], [-2.593, -0.228, 31.225], [-2.592, -6.269, 31.228], [-1.761, -4.758, 32.332], [-4.279, -3.248, 32.332], [-1.762, -1.737, 32.33], [-4.28, -0.226, 32.329], [-4.279, -6.269, 32.333], [-5.431, -12.49, -14.265], [-7.95, -10.978, -14.262], [-7.95, -14.0, -14.262], [-2.913, -7.957, -14.258], [-5.43, -9.468, -14.261], [-7.115, -12.491, -12.939], [-7.113, -9.47, -12.933], [-9.632, -14.002, -12.929], [-4.594, -7.959, -12.925], [-4.596, -10.98, -12.931], [-6.285, -10.985, -11.865], [-6.286, -13.997, -11.859], [-3.762, -9.471, -11.849], [-6.282, -7.962, -11.852], [-8.799, -12.49, -11.855], [-5.01, -12.589, -8.06], [-5.014, -10.066, -8.066], [-2.54, -7.557, -8.065], [-5.013, -7.554, -8.061], [-7.577, -10.067, -8.058], [-7.576, -12.587, -8.057], [-4.586, -12.588, -7.052], [-4.588, -7.552, -7.054], [-8.002, -10.07, -7.052], [-4.587, -10.069, -7.058], [-8.001, -12.589, -7.05], [-8.001, -7.555, -7.058], [-4.945, -13.851, -6.247], [-7.641, -13.849, -6.244], [-4.945, -11.328, -6.246], [-7.642, -11.328, -6.242], [-4.947, -8.812, -6.246], [-7.64, -8.811, -6.243], [-6.292, -13.846, -5.433], [-6.292, -11.328, -5.432], [-6.292, -8.81, -5.429], [-3.776, -8.812, -5.256], [-8.813, -13.848, -5.256], [-3.777, -11.332, -5.254], [-6.294, -12.588, -4.503], [-6.294, -10.071, -4.502], [-6.294, -15.106, -4.503], [-3.777, -10.071, -4.406], [-6.295, -7.552, -4.5], [-8.812, -12.59, -4.405], [-7.553, -12.589, -3.561], [-7.553, -10.071, -3.561], [-5.035, -12.589, -3.561], [-5.035, -10.071, -3.561], [-5.035, -7.553, -3.561], [-2.518, -7.553, -3.561], [-7.553, -11.33, -2.67], [-7.553, -8.812, -2.67], [-5.035, -11.33, -2.67], [-5.035, -8.812, -2.67], [-7.553, -13.848, -2.67], [-5.035, -13.848, -2.67], [-6.294, -13.848, -1.78], [-6.294, -11.33, -1.78], [-8.812, -13.848, -1.78], [-8.812, -11.33, -1.78], [-3.777, -8.812, -1.78], [-6.294, -8.812, -1.78], [-6.294, -12.589, -0.89], [-6.294, -10.071, -0.89], [-8.812, -12.589, -0.89], [-3.777, -10.071, -0.89], [-3.777, -7.553, -0.89], [-6.294, -7.553, -0.89], [-5.035, -15.106, 0.0], [-5.035, -12.589, 0.0], [-7.553, -15.106, 0.0], [-7.553, -12.589, 0.0], [-7.553, -10.071, 0.0], [-5.035, -10.071, 0.0], [-5.035, -13.848, 0.89], [-5.035, -11.33, 0.89], [-7.553, -13.848, 0.89], [-7.553, -11.33, 0.89], [-7.553, -8.812, 0.89], [-5.035, -8.812, 0.89], [-6.294, -8.812, 1.78], [-8.812, -13.848, 1.78], [-3.777, -8.812, 1.78], [-6.294, -13.848, 1.78], [-6.294, -11.33, 1.78], [-3.777, -11.33, 1.78], [-8.812, -15.106, 2.67], [-8.812, -12.589, 2.67], [-6.294, -15.106, 2.67], [-6.294, -12.589, 2.67], [-6.294, -10.071, 2.67], [-3.777, -10.071, 2.67], [-5.035, -10.071, 3.561], [-7.553, -15.106, 3.561], [-7.553, -10.071, 3.561], [-5.035, -15.106, 3.561], [-5.035, -12.589, 3.561], [-7.553, -12.589, 3.561], [-7.542, -11.33, 4.45], [-5.046, -11.329, 4.45], [-7.544, -13.848, 4.451], [-5.046, -13.847, 4.451], [-5.046, -8.811, 4.451], [-7.543, -8.812, 4.451], [-6.295, -13.847, 5.395], [-6.294, -11.331, 5.395], [-3.777, -8.812, 5.294], [-8.812, -11.331, 5.291], [-6.295, -8.814, 5.396], [-8.813, -13.848, 5.294], [-6.293, -12.589, 6.325], [-3.776, -7.552, 6.147], [-3.775, -10.072, 6.146], [-6.295, -10.072, 6.324], [-8.813, -12.588, 6.147], [-8.812, -15.107, 6.147], [-4.945, -12.589, 7.139], [-4.944, -15.106, 7.139], [-7.643, -12.589, 7.136], [-4.946, -10.071, 7.134], [-7.643, -10.071, 7.137], [-7.642, -15.106, 7.136], [-8.0, -11.33, 7.945], [-4.585, -13.847, 7.949], [-4.588, -8.813, 7.942], [-2.967, -8.813, 7.947], [-8.0, -13.848, 7.945], [-4.585, -11.328, 7.945], [-5.001, -13.848, 8.963], [-7.581, -8.814, 8.958], [-5.004, -11.326, 8.956], [-7.573, -11.328, 8.953], [-5.015, -8.812, 8.949], [-7.572, -13.847, 8.952], [-5.13, -7.776, 12.283], [-7.64, -12.324, 12.284], [-5.141, -10.801, 12.266], [-7.64, -9.292, 12.268], [-5.146, -13.823, 12.259], [-6.814, -13.82, 13.383], [-4.294, -9.291, 13.357], [-6.814, -10.798, 13.366], [-4.298, -12.311, 13.357], [-6.813, -7.776, 13.361], [-5.976, -12.311, 14.688], [-3.458, -7.779, 14.684], [-8.496, -10.802, 14.684], [-5.976, -9.288, 14.687], [-8.499, -13.821, 14.69], [-7.662, -12.311, 16.0], [-5.144, -10.8, 15.998], [-7.661, -9.29, 15.995], [-5.143, -7.78, 15.996], [-5.144, -13.822, 16.001], [-4.313, -12.31, 17.102], [-6.83, -10.799, 17.102], [-4.31, -9.289, 17.1], [-6.83, -7.779, 17.101], [-6.831, -13.821, 17.106], [-8.538, -13.818, 19.43], [-6.02, -12.307, 19.43], [-8.537, -10.796, 19.429], [-6.02, -9.286, 19.429], [-3.501, -7.776, 19.428], [-4.306, -12.311, 21.75], [-6.824, -10.8, 21.75], [-4.306, -9.289, 21.75], [-6.824, -7.779, 21.75], [-6.824, -13.822, 21.75], [-7.654, -12.311, 22.857], [-5.136, -10.8, 22.857], [-7.654, -9.29, 22.857], [-5.136, -7.779, 22.856], [-5.136, -13.822, 22.857], [-8.488, -13.822, 24.163], [-5.97, -12.311, 24.163], [-8.488, -10.8, 24.163], [-5.97, -9.29, 24.163], [-3.452, -7.779, 24.163], [-4.287, -12.31, 25.469], [-6.804, -10.8, 25.469], [-4.287, -9.289, 25.469], [-6.804, -7.778, 25.469], [-6.804, -13.821, 25.469], [-7.635, -12.311, 26.576], [-5.117, -10.8, 26.575], [-7.634, -9.29, 26.576], [-5.117, -7.779, 26.576], [-5.117, -13.822, 26.575], [-8.438, -13.826, 28.897], [-5.92, -12.314, 28.897], [-8.438, -10.803, 28.897], [-5.921, -9.292, 28.898], [-3.403, -7.783, 28.898], [-7.628, -12.311, 31.224], [-5.111, -10.8, 31.226], [-7.628, -9.289, 31.227], [-5.11, -7.78, 31.228], [-5.111, -13.822, 31.224], [-4.28, -12.311, 32.328], [-6.798, -10.8, 32.33], [-4.279, -9.29, 32.332], [-6.797, -7.779, 32.333], [-6.798, -13.822, 32.328]]}}], "notes_on_the_results": {"notes": ["the relaxation of cell 1 stopped before it had settled, so those values aren't a fully relaxed interface's", "at hole barriers under 0.59 eV the Fermi level is inside r²SCAN's own valence band, whose holes may hold the barrier up", "the search could add or remove atoms at the chemical potentials given, as if from a reservoir, and the interface energy includes what that gained; had the two crystals been their only source, with pure elements left over, the same cells would give 3.37 J/m², or less if those elements reacted in turn"]}, "run_times": ["structure search with the learned potential PET-MAD, 2 runs (205 to 279 atoms): 1,693 to 1,723 s each on 16 vCPUs (AMD EPYC).", "r²SCAN relaxation in our DFT code (205 atoms): 1,086 s on 16 vCPUs (AMD EPYC).", "relaxation with the learned potential PET-MAD (410 atoms): 549 s on 60 vCPUs (Intel Xeon).", "r²SCAN relaxation in our DFT code (410 atoms): 4,113 s on 60 vCPUs (Intel Xeon).", "r²SCAN single point in our DFT code (410 atoms): 778 s on 60 vCPUs (Intel Xeon)."]}